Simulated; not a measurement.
{"film": "amorphous In–Sn–Zn oxide (In:Sn:Zn = 1:1:1)", "defect": "an oxygen vacancy", "series": "Oxygen vacancies in amorphous In–Sn–Zn oxide (In:Sn:Zn = 1:1:1), from site to site", "method": "Plane-wave PAW DFT in our DFT code, at the one k-point (¼, ¼, ¼) and at the film's own fixed lattice. r²SCAN found the structures, with the middle of a smooth cutoff at 330 eV in the searches and then at 540 eV. HSE06, DD-PBE0 and HISS are single points at those structures, at 510 eV. DD-PBE0 has 1/ε∞ = 0.256 of exact exchange, by the film's calculated ε∞, and HISS is a double range-separated hybrid. An even number of electrons was relaxed without spin, and then tested for a lower magnetic state in r²SCAN, but in the hybrids only at saddles with a narrow gap. \"HSE06, relaxed\" is no single point, but has each structure converged again in HSE06. At each charge DFT relaxed starting structures about the site, and for a full shell that stayed there a learned potential proposed more. The lowest form at the site was taken, which needn't be the lowest in the cell. Where hops were searched, it then settled, step by step, into any lower minimum that it reaches with its electrons kept, either over less than 0.2 eV or, if that minimum is no hop away, by a way no higher than its lowest hop. Values are for the settled form unless they say otherwise. A vacancy lies at that O site of the perfect film which is left over when all O are matched to those by the least movement, so it can move while trapped electrons stay on some of the same metals. An ionised one often settles at another site, and its main level then includes that move. Annealing, which wasn't done, would let an ionised one find lower sites and the glass close up further about it, and so raise its levels. Where no other start held two electrons, some moved metals or an O by 1 to 3 Å to make room for them, and how fast such a form arises is unknown. A formation energy has the Fermi level at the conduction edge, counts O from ½O₂ and H from ½H₂ at rest, and has Kumagai and Oba's correction for a charge's images. A level (q/q′) is the Fermi level at which those charges tie. Levels are counted from the same method's conduction edge in the perfect cell, with its atoms at rest, so a negative one is in the gap and a positive one in the band. That edge is at Γ, from a 2×2×2 mesh. Electrons that spread over more than a quarter of the atoms are the band's, and give no value. Atoms' shares and charges, lengths and harmonic wavenumbers are r²SCAN's. A free energy adds the ideal gas and three modes for each atom that comes or goes, and no other change in the film's vibrations or edges. To see whether the glass itself had relaxed, each full shell's form was undone, with any missing O put back in the best of up to 25 holes. A form one hop away wasn't, and may include such a gain. It's the end of one of the lowest few hops, and others may end lower. A metal counts as bonded to O and to H within 2.65 and 2.45 Å for In, 2.6 and 2.35 Å for Sn and 2.5 and 2.25 Å for Zn. A bond to O is broken or made if it passes that by 0.15 Å on both sides. Coordinates are in Å from the O, the vacant site, the H or the middle of two H.", "film's_making": "The film is modelled by 6 cubic and periodic cells of 150 atoms, with no surface and no hydrogen of their own. They're fully oxidised (In at +3, Sn at +4, Zn at +2), so no cation dopes them, and they have no carriers. A learned potential cooled each from a melt, at 30 K/ps from 1,900 to 700 K, at no pressure. Its cations began mixed at random, and cells so small can't show whether they would separate. 1 more of this film's cells was dropped for beginning to crystallise. r²SCAN relaxed the cells to zero pressure, though a cube keeps a shear stress, mostly of 1 to 2 GPa, and aged them: it put a vacancy (neutral, and +2) or a proton at each O, or a hydride beside each metal atom, relaxed, undid that and relaxed again, and kept forms that were over 0.04 eV lower with no O–O or metal–metal bond. A wider search can still find lower ones. A sputtered or ALD film isn't made so, and its structure may differ.", "known_errors": "A random sample of defects was repeated, across some tens of amorphous oxides of In or Sn with various other cations. At the same structures, 34 r²SCAN levels differed in VASP by 0.03 eV, and 70 formation energies by 0.05 (root mean squares; 2 and 4% of the gap). From each method's conduction edge, 136 levels lay on average 0.53 eV higher in r²SCAN than in the RPA with G₀W₀'s edge, and 0.38 higher in HSE06 (20 and 14% of G₀W₀'s gap). DD-PBE0's and HISS's differed from the RPA's by 2 and 4% of it (root mean squares), though their gaps are 19 and 23% wider. None of those was a one-electron level, or that of a hydroxyl's own search. The following tests are of the same methods in amorphous In–Ga–Zn oxides, and not in this film. At 34 sites r²SCAN's search was repeated with twice the effort and another seed. Of their 60 forms, 49 kept their energy within 0.05 eV. Seven came out lower, by up to 0.4 eV (about 30% of r²SCAN's gap), and four higher, by up to 0.75. Forms in five compositions were relaxed again in cells eight times as large, in r²SCAN at the lower cutoff and with no new search. Some bare vacancies then gave their electrons to the band, and fell by 0.4 to 1.5 eV (30% of r²SCAN's gap or more), so the small cell can hold forms that a film wouldn't. They were all three neutral ones whose filled level lay within 0.3 eV of the conduction edge, three of 13 from there to 0.7, and seven of nine at +1 within 0.6, but none of 13 deeper forms. With electrons kept at the defect, 39 levels moved by 0.05 eV (root mean square; 4% of that gap), and 81 formation energies by 0.06, but 20 others, in which more than five atoms move over 0.5 Å, by 0.18 (15%). Where the ionised vacancy barely stays at its site, how far it settles depends on the search. ", "lab_check": "Nothing that this method gives for defects in this film has been checked against measurements. Against six measured amorphous oxides with Sn or Mg, HSE06's gaps were on average 31% too narrow, and HISS's and DD-PBE0's 12 and 15% off (root mean squares). What follows is of the same method in oxides of In, Ga and Zn alone. We found no measured thermodynamic level or formation energy of this defect in an amorphous film, so those and their trends with composition are unchecked. In crystalline ZnO, each method makes the vacancy deep, with no stable +1 charge, as is observed. Its filled level's depth there was 32% (1.0 eV) less than its absorption peak's energy in HSE06, which misses our bar of 0.8 eV, and 9 to 11% less in DD-PBE0 and HISS. With no bar set, 53 neutral vacancies' filled levels in amorphous InGaZnO₄ were compared with the mean optical depths of states in two sorts of transistor, which were put down to vacancies only by comparison with DFT. On average HSE06's were 17 and 31% too shallow, DD-PBE0's 36 and 13% too deep, and HISS's within 15%. HSE06's gap of amorphous InGaZnO₄ is 21% under measured ones, and DD-PBE0's and HISS's are 8 to 9% over.", "cell": {"atoms": "In20 Sn20 Zn20 O90", "side_Å": 12.4, "film's_density_g/cm³": 6.49}, "site": "cell 2, site 61 (Sn2Zn), an O that was chosen at random, apart from its cell's others", "that_O_in_the_perfect_film": {"its_metals_(and_how_many_O_each_has)": "Zn at 1.97 Å (5 O), Sn at 2.01 Å (5 O), Sn at 2.03 Å (6 O)", "Bader_charge_e": -1.28, "electron's_potential_energy_over_the_mean_at_O_eV": -0.09, "atoms_within_3.5_Å_xyz": "O 0.00 0.00 0.00; Zn -0.35 -1.93 0.06; Sn -1.18 1.41 0.82; Sn 1.74 0.63 -0.82; O -1.33 2.07 -1.12; O 0.11 1.28 2.43; O 1.16 -1.94 1.67; O 2.37 -1.29 -1.16; O -1.64 -1.90 -1.59; O 1.43 2.59 -0.47; O 2.77 0.78 1.09; O 1.42 0.89 -2.83; In 0.37 -0.74 3.28; Zn 1.72 2.45 1.63; O -1.82 -2.63 1.23; O -3.00 1.04 1.43"}, "cell's_gap_eV": {"r²SCAN": 0.85, "HSE06": 1.93, "DD-PBE0": 2.68, "HISS": 2.82, "HSE06, relaxed": 2.02}, "calculated_static_permittivity_in_the_correction": 15.0, "charges": [{"charge": "+2", "starting_structures": "27, of which 3 went to another place or bonding", "has_settled_at_another_O_site": {"its_metals_(and_how_many_O_each_has)": "Zn at 2.08 Å (5 O), In at 2.15 Å (6 O), In at 2.19 Å (6 O), Zn at 2.20 Å (5 O)", "Bader_charge_e": -1.27, "electron's_potential_energy_over_the_mean_at_O_eV": 0.79}, "from_the_chosen_site_Å": 2.8, "film's_change": {"furthest_move": "O by 2.61 Å", "move_over_0.5_Å": "3 O", "bonds_broken": "2 In–O and 2 Zn–O", "bonds_made": "1 In–O, 2 Sn–O and 1 Zn–O"}, "atoms_within_3.5_Å_xyz": "O -2.12 -0.22 0.30; In -1.04 1.24 1.63; Zn -1.70 -0.04 -1.73; Zn 0.70 -2.29 -0.45; In 2.33 0.73 0.26; O 1.08 1.16 1.89; O 2.14 -1.35 0.49; O -0.51 -1.62 -1.97; O -1.07 1.83 -1.56; O 1.32 0.64 -2.70; O -0.82 -0.44 2.99; O -0.78 -3.08 0.51; O 1.69 2.69 -0.55; Zn -0.71 -2.31 2.29", "formation_energy_eV": {"r²SCAN": 1.34, "HSE06": 1.42, "DD-PBE0": 2.09, "HISS": 2.39, "HSE06, relaxed": 1.53}, "of_which_the_images'_correction_in_r²SCAN_eV": 0.36, "formation_energy_at_the_chosen_site,_before_it_settles_eV": {"r²SCAN": 2.99, "HSE06": 3.24, "DD-PBE0": 3.93, "HISS": 4.5, "HSE06, relaxed": 3.34}}, {"charge": "+1", "starting_structures": "5, of which 3 gave electrons to the conduction band", "trapped_electrons": {"of_the_highest_filled_level": "Sn with 4 O has 25% (and gains 0.50 e)"}, "film's_change": {"furthest_move": "O by 0.49 Å", "bonds_broken": "1 Zn–O"}, "trapped_electrons'_Kohn–Sham_level_eV": {"r²SCAN": -0.41, "HSE06": -0.9, "DD-PBE0": -1.59, "HISS": -1.44, "HSE06, relaxed": -0.93}, "formation_energy_eV": {"r²SCAN": 3.59, "HSE06": 3.63, "DD-PBE0": 3.99, "HISS": 4.44, "HSE06, relaxed": 3.68}, "of_which_the_images'_correction_in_r²SCAN_eV": 0.11}, {"charge": "0", "starting_structures": "29", "trapped_electrons": {"of_the_highest_filled_level": "Sn with 4 O has 19% (and gains 0.77 e), Sn with 5 O has 8% (and gains 0.37 e)", "closest_of_those_metals": "Sn–Sn at 3.28 Å, against 3.44 in the perfect film"}, "film's_change": {"furthest_move": "Sn by 0.26 Å"}, "atoms_within_3.5_Å_xyz": "Sn -1.07 1.18 0.75; Zn -0.34 -1.92 0.12; Sn 1.74 0.68 -0.85; O 1.05 -1.76 1.57; O -1.21 1.96 -1.22; O 0.17 1.27 2.48; O -1.55 -1.78 -1.49; O 2.33 -1.27 -1.13; O 2.75 0.83 1.08; O 1.52 2.67 -0.59; O 1.37 0.87 -2.86; Zn 1.63 2.49 1.57; In 0.35 -0.72 3.34; O -0.58 3.22 1.05; O -1.85 -2.63 1.23; O -2.94 1.11 1.51", "trapped_electrons'_Kohn–Sham_level_eV": {"r²SCAN": -0.53, "HSE06": -1.09, "DD-PBE0": -1.78, "HISS": -1.62, "HSE06, relaxed": -1.17}, "formation_energy_eV": {"r²SCAN": 3.45, "HSE06": 3.32, "DD-PBE0": 3.36, "HISS": 3.86, "HSE06, relaxed": 3.32}}], "level_(+2/0)_from_the_conduction_edge_eV": {"r²SCAN": 1.05, "HSE06": 0.95, "DD-PBE0": 0.63, "HISS": 0.74, "HSE06, relaxed": 0.9}, "stable_charge_at_the_conduction_edge,_before_any_hop": {"r²SCAN": "+2", "HSE06": "+2", "DD-PBE0": "+2", "HISS": "+2", "HSE06, relaxed": "+2"}, "those_methods_agree_on_it": true, "levels_with_every_charge_at_the_chosen_site_eV": {"(+2/0)": {"r²SCAN": 0.23, "HSE06": 0.04, "DD-PBE0": -0.28, "HISS": -0.32, "HSE06, relaxed": -0.01}, "(+2/+1)": {"r²SCAN": 0.6, "HSE06": 0.39, "DD-PBE0": 0.07, "HISS": -0.05, "HSE06, relaxed": 0.34}, "(+1/0)": {"r²SCAN": -0.14, "HSE06": -0.31, "DD-PBE0": -0.63, "HISS": -0.58, "HSE06, relaxed": -0.36}}, "correlation_energy_U_there,_the_second_electron's_level_less_the_first's_eV": {"r²SCAN": -0.74, "HSE06": -0.7, "DD-PBE0": -0.7, "HISS": -0.53, "HSE06, relaxed": -0.7}, "notes": ["At charge +1, in r²SCAN, the highest filled level lies over the conduction edge or within 0.6 eV of it, so in a larger cell the band may take its electrons."], "note_on_the_runs": "A run of rough relaxations has up to four, with the time of all and the steps of the longest.", "run_times": ["rough r²SCAN relaxations of a search, in our DFT code, 25 runs (149 to 150 atoms): 58 to 1,042 s each on 4 vCPUs (AMD EPYC, Intel Xeon).", "relaxations with a learned potential, and not DFT, 2 runs (149 atoms): 5 to 6 s each on one shared H100.", "r²SCAN relaxation and single point, in our DFT code, 5 runs (149 to 150 atoms): 123 to 1,178 s each on 8 vCPUs (AMD EPYC, Intel Xeon).", "single points in HSE06, DD-PBE0, HISS, with the search for lower states, in our DFT code, 5 runs (149 to 150 atoms): 35 to 113 s each on one H100.", "HSE06 relaxation and single point, in our DFT code, 5 runs (149 to 150 atoms): 21 to 60 s each on one H100.", "the molecule O₂ in each method, in our DFT code (2 atoms): 66 s on one H200.", "r²SCAN force constants by finite differences, in our DFT code (150 atoms): 171 s on 8 vCPUs (AMD EPYC).", "single points in r²SCAN, HSE06, DD-PBE0, HISS, with the search for lower states, in our DFT code (150 atoms): 1,721 s on 32 vCPUs (AMD EPYC).", "single points in HSE06, with the search for lower states, in our DFT code (150 atoms): 830 s on 32 vCPUs (AMD EPYC)."]}